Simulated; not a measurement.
{"subject": "A step of wet etching: the Ge–O bond of Ge(OH)₃–OSi(OH)₃, attacked in water by OH⁻, with 3 further water molecules", "context": "The cluster is a free molecule that stands for one site of SiGe's oxide, with no lattice to hold it. The etchant is met in TMAH, KOH and ammonia baths. Clusters and etchants are crossed systematically, so this needn't be a workable etch, and one step's rate isn't a film's etch rate.", "cluster_smiles": "O[Si](O)(O)[O:2][Ge:1]([OH])([OH])[OH]", "etchant_smiles": "[OH-:3]", "numbered_atoms": "1 is the centre, 2 leaves it, and 3 or an atom like it attacks. Protons on N, O, S and halogens are free to move, so the names are of the starting forms.", "total_charge": -1, "method": {"search": "A learned potential (OrbMol-v2), with a correction for the solvent that we fitted to DFT, searched at random for the complexes, intermediates and saddles, with protons passing directly or by way of the other molecules. It kept only paths on which the named etchant breaks the named bond, though a water may bind the centre too, and which leave the cluster's other bonds whole. So an attack by another of the molecules, on another bond or on a capping group may be faster. Most of that search ran on a quicker network that we taught to copy the potential, which then refined the lowest. All structures are closed shells, so no path by way of radicals, or of the solid's own electrons and holes, was searched.", "structures_and_vibrations": "B3LYP-D4 in PySCF, in a C-PCM continuum of water with SMD's radii (but at least 2 Å for metals), then converged the lowest candidates, followed each saddle downhill to both its ends by relaxations in short steps, and gave the vibrations, by differences of its forces. Its basis is def2-SVP on H to F, and def2-TZVP on heavier atoms without the main groups' f functions, with diffuse functions on N, chalcogens and halogens. Every structure, vibration and energy here is from DFT or beyond. ", "energies": "Final energies are single points by PySCF, in the def2-TZVPD basis with density fitting, in SMD's continuum of water at 25 °C, with SMD18's radii for Br and I and at least 2 Å for each metal. Elements past Kr have def2's scalar-relativistic core potentials, and there is no other relativity, no spin–orbit coupling and no counterpoise correction. The second continuum is C-PCM, with 1.2 times the van der Waals radii (1.32 Å for H, and at least 2.4 Å for metals) and no surface tensions. The values in a vacuum are on the same structures. There most ions with two or more negative charges don't bind their last electrons, which only the basis holds in. CCSD(T) is a composite estimate of its basis limit in a vacuum, with ωB97M-V's solvation energy added: Hartree–Fock in quadruple zeta, MP2's correlation extrapolated from triple and quadruple zeta (both by PySCF), and Psi4's DLPNO-CCSD(T) less its local MP2 in triple zeta, with its normal cut-offs, but for a tight one on pairs and looser ones on triples. The bases are jun-cc-pV(n+d)Z for H, B to F and Al to Cl, cc-pwCVnZ for the d block, and aug-cc-pwCVnZ less its highest diffuse shell for the heavier p block, with core potentials from Cu on. The d block's outer cores and the heavier p block's d shells are correlated, and other cores are frozen. On 14 small reactions of ours, the local approximation was 0.014 eV (0.6% of their mean size) from canonical CCSD(T) on average, and at most 0.04 eV (3%), and bound every complex a little too weakly.", "charges_and_bond_orders": "Charges, Wiberg's bond orders (both in intrinsic atomic orbitals) and frontier levels are ωB97M-V's in SMD. Atoms are numbered by their lines in that point's own structure, and angles are in degrees.", "free_energies": "A free energy adds to each method's energy the zero-point and thermal terms of a rigid rotor and harmonic oscillator, with Grimme's free-rotor entropy for soft modes, at 1 mol/L. Each state is the lowest arrangement that was found for it, with no symmetry number or entropy of conformers, so values are for one bond. Changes of conformer and of hydrogen bonds, the moves of protons away from an intermediate's centre or within the reactants' and products' complexes, and a metal's uptake of water are all taken to be fast.", "barriers_and_rates": "The barrier is the largest rise in free energy along the path, from the separate reactants, their complex, or any intermediate that is reached before that rise's top. B3LYP-D4, with estimated thermal terms, judges which minima off the path are so reached. But where such a minimum seemed deep enough to raise the barrier, and its way in lay within about 30 kJ/mol of that top, ωB97M-V at 25 °C settles it for all methods. Every method's barrier is along the path that is lowest by ωB97M-V, which needn't be its own lowest. Rates are Eyring's, with no tunnelling or recrossing. The continuum is that of pure water at 25 °C at every temperature, which is a rough stand-in for a hot or concentrated bath, and its own entropy is counted in the energy. Bringing molecules together costs a gas's entropy here, so a barrier from the separate reactants probably grows too fast with temperature, by roughly 15 kJ/mol in 100 K, and these rates give no reliable activation energy."}, "known_errors": "These calculations missed their check against measurements, in every method. On 31 measured rates of molecules in water, ωB97M-V's barriers are 13 kJ/mol (17%) off on average, which is over a hundredfold in rate. It orders 49 of 53 clearly different pairs of molecules' rates rightly, but its differences are about as far off as the measured ones are large. Against 19 etch rates of Si, Ge and their compounds, each taken as one site's barrier, it's 27 kJ/mol (30%) off, and orders only 16 of 21 clear pairs rightly, so it doesn't predict selectivities. Its 22 activation energies are 30 kJ/mol (51%) too low on average. No molecule tested an oxidation, fluoride's attack on Si, or any bond of Si or Ge but Si–O, and nothing tested HfO₂, ZrO₂, a low-k film or any III–V compound but AlN. Water's own path also runs in such a bath, so a barrier above water's doesn't mean that this etchant slows the step. In our own tests, three new searches in place of the one, with an earlier and less thorough way of following them up, moved 102 barriers by 4 kJ/mol (6%) on average, 13 of them by over 10, and by at most 26. Converging and vibrating the structures again in a triple-zeta basis on every atom moved 21 smaller cases' barriers by 1.2 kJ/mol (1.4%) on average, and by at most 4. The forces leave out the grid's response. Adding it, on a finer grid, moved 34 structures' free energies by 0.3 kJ/mol on average (0.4% of a typical barrier), and by at most 3.", "separate_reactants": {"about": "The zero of every level is the cluster alone at 1 mol/L, and the etchant together with its waters at 1 mol/L, each in the continuum.", "cluster": {"centre": "Ge6", "centre's_charge": 1.81, "centre's_neighbours": [{"atoms": "Ge6–O5", "group": "O(Si), which leaves", "length_ang": 1.778, "bond_order": 0.7, "charge": -0.99, "hydrogen_bonds_accepted": 0}, {"atoms": "Ge6–O7", "group": "OH", "length_ang": 1.766, "bond_order": 0.79, "charge": -0.86, "hydrogen_bonds_accepted": 0, "angle_from_the_leaving_atom": 111}, {"atoms": "Ge6–O8", "group": "OH", "length_ang": 1.774, "bond_order": 0.78, "charge": -0.88, "hydrogen_bonds_accepted": 0, "angle_from_the_leaving_atom": 108}, {"atoms": "Ge6–O9", "group": "OH", "length_ang": 1.766, "bond_order": 0.79, "charge": -0.86, "hydrogen_bonds_accepted": 0, "angle_from_the_leaving_atom": 111}], "highest_filled_eV": -11.468, "lowest_empty_eV": 0.37}, "etchant_with_its_waters": {"molecules": "OH⁻ + 3 H₂O", "highest_filled_eV": -9.85}}, "mechanism": "associative: the centre takes a new group, and the bond breaks afterwards", "lowest_path_found": [{"point": "the reactants' complex", "molecules": "GeSiH₅O₇⁻ + 4 H₂O", "free_energy_at_25_C_kJ_per_mol": {"ωB97M-V": -27.5, "PBE0-D3(BJ)": -30.6, "r²SCAN-D4": -36.8, "LC-ωPBE-D3(BJ)": -19.9, "ωB97M-V in C-PCM": -35.2}, "energy_without_thermal_terms_by_ωB97M-V_kJ_per_mol": -117.3, "centre": "Ge6", "centre's_charge": 1.78, "centre's_neighbours": [{"atoms": "Ge6–O5", "group": "O(Si), which leaves", "length_ang": 1.766, "bond_order": 0.74, "charge": -0.99, "hydrogen_bonds_accepted": 0}, {"atoms": "Ge6–O7", "group": "OH", "length_ang": 1.779, "bond_order": 0.76, "charge": -0.87, "hydrogen_bonds_accepted": 1, "angle_from_the_leaving_atom": 111}, {"atoms": "Ge6–O8", "group": "OH", "length_ang": 1.772, "bond_order": 0.79, "charge": -0.87, "hydrogen_bonds_accepted": 0, "angle_from_the_leaving_atom": 109}, {"atoms": "Ge6–O9", "group": "OH", "length_ang": 1.767, "bond_order": 0.8, "charge": -0.89, "hydrogen_bonds_accepted": 0, "angle_from_the_leaving_atom": 111}]}, {"point": "saddle 1", "what": "Between the two ends of its descents, Ge6–O10 forms and H16 moves from O10 to O4.", "unstable_mode_per_cm": "658i", "that_mode_mostly_changes": ["O4–H16", "O10–H16"], "free_energy_at_25_C_kJ_per_mol": {"ωB97M-V": -13.0, "PBE0-D3(BJ)": -11.4, "r²SCAN-D4": -25.5, "LC-ωPBE-D3(BJ)": -3.5, "ωB97M-V in C-PCM": -19.1}, "energy_without_thermal_terms_by_ωB97M-V_kJ_per_mol": -99.7, "centre": "Ge6", "centre's_charge": 1.72, "centre's_neighbours": [{"atoms": "Ge6–O5", "group": "O(Si), which leaves", "length_ang": 1.807, "bond_order": 0.67, "charge": -1.01, "hydrogen_bonds_accepted": 0}, {"atoms": "Ge6–O7", "group": "OH", "length_ang": 1.845, "bond_order": 0.65, "charge": -0.93, "hydrogen_bonds_accepted": 0, "angle_from_the_leaving_atom": 95}, {"atoms": "Ge6–O8", "group": "OH", "length_ang": 1.804, "bond_order": 0.72, "charge": -0.87, "hydrogen_bonds_accepted": 1, "angle_from_the_leaving_atom": 118}, {"atoms": "Ge6–O9", "group": "OH", "length_ang": 1.806, "bond_order": 0.73, "charge": -0.89, "hydrogen_bonds_accepted": 0, "angle_from_the_leaving_atom": 117}, {"atoms": "Ge6–O10", "group": "OH₂", "length_ang": 2.072, "bond_order": 0.39, "charge": -0.78, "hydrogen_bonds_accepted": 0, "angle_from_the_leaving_atom": 87}], "other_changing_bonds": [{"atoms": "O4–H16", "length_ang": 1.256, "bond_order": 0.38}, {"atoms": "O10–H16", "length_ang": 1.172, "bond_order": 0.46}]}, {"point": "intermediate 1", "what": "an adduct", "molecules": "GeSiH₇O₈⁻ + 3 H₂O", "free_energy_at_25_C_kJ_per_mol": {"ωB97M-V": -38.0, "PBE0-D3(BJ)": -31.1, "r²SCAN-D4": -41.5, "LC-ωPBE-D3(BJ)": -28.1, "ωB97M-V in C-PCM": -45.8}, "energy_without_thermal_terms_by_ωB97M-V_kJ_per_mol": -126.9, "centre": "Ge6", "centre's_charge": 1.72, "centre's_neighbours": [{"atoms": "Ge6–O5", "group": "O(Si), which leaves", "length_ang": 1.905, "bond_order": 0.52, "charge": -1.0, "hydrogen_bonds_accepted": 1}, {"atoms": "Ge6–O7", "group": "OH", "length_ang": 1.815, "bond_order": 0.7, "charge": -0.9, "hydrogen_bonds_accepted": 0, "angle_from_the_leaving_atom": 90}, {"atoms": "Ge6–O8", "group": "OH", "length_ang": 1.825, "bond_order": 0.67, "charge": -0.85, "hydrogen_bonds_accepted": 1, "angle_from_the_leaving_atom": 88}, {"atoms": "Ge6–O9", "group": "OH", "length_ang": 1.876, "bond_order": 0.61, "charge": -0.94, "hydrogen_bonds_accepted": 0, "angle_from_the_leaving_atom": 176}, {"atoms": "Ge6–O13", "group": "OH", "length_ang": 1.83, "bond_order": 0.66, "charge": -0.86, "hydrogen_bonds_accepted": 1, "angle_from_the_leaving_atom": 89}]}, {"point": "saddle 2", "what": "Between the two ends of its descents, Ge6–O5 breaks.", "unstable_mode_per_cm": "92i", "that_mode_mostly_changes": ["O5–Ge6"], "free_energy_at_25_C_kJ_per_mol": {"ωB97M-V": -6.6, "PBE0-D3(BJ)": -4.5, "r²SCAN-D4": -13.7, "LC-ωPBE-D3(BJ)": 3.3, "ωB97M-V in C-PCM": -15.3}, "energy_without_thermal_terms_by_ωB97M-V_kJ_per_mol": -94.6, "centre": "Ge6", "centre's_charge": 1.74, "centre's_neighbours": [{"atoms": "Ge6–O5", "group": "O(Si), which leaves", "length_ang": 2.548, "bond_order": 0.16, "charge": -1.06, "hydrogen_bonds_accepted": 1}, {"atoms": "Ge6–O7", "group": "OH", "length_ang": 1.802, "bond_order": 0.72, "charge": -0.9, "hydrogen_bonds_accepted": 0, "angle_from_the_leaving_atom": 168}, {"atoms": "Ge6–O8", "group": "OH", "length_ang": 1.795, "bond_order": 0.72, "charge": -0.86, "hydrogen_bonds_accepted": 1, "angle_from_the_leaving_atom": 71}, {"atoms": "Ge6–O9", "group": "OH", "length_ang": 1.778, "bond_order": 0.77, "charge": -0.89, "hydrogen_bonds_accepted": 0, "angle_from_the_leaving_atom": 86}, {"atoms": "Ge6–O10", "group": "OH", "length_ang": 1.78, "bond_order": 0.77, "charge": -0.89, "hydrogen_bonds_accepted": 0, "angle_from_the_leaving_atom": 84}]}, {"point": "the products' complex", "molecules": "SiH₃O₄⁻ + GeH₄O₄ + 3 H₂O", "free_energy_at_25_C_kJ_per_mol": {"ωB97M-V": -17.3, "PBE0-D3(BJ)": -23.1, "r²SCAN-D4": -28.0, "LC-ωPBE-D3(BJ)": -11.6, "ωB97M-V in C-PCM": -22.0}, "energy_without_thermal_terms_by_ωB97M-V_kJ_per_mol": -104.9, "centre": "Ge6", "centre's_charge": 1.77, "centre's_neighbours": [{"atoms": "Ge6–O5", "group": "O(Si), which leaves", "length_ang": 3.658, "bond_order": 0, "charge": -1.08, "hydrogen_bonds_accepted": 2}, {"atoms": "Ge6–O7", "group": "OH", "length_ang": 1.763, "bond_order": 0.81, "charge": -0.92, "hydrogen_bonds_accepted": 0}, {"atoms": "Ge6–O8", "group": "OH", "length_ang": 1.771, "bond_order": 0.79, "charge": -0.9, "hydrogen_bonds_accepted": 0}, {"atoms": "Ge6–O9", "group": "OH", "length_ang": 1.778, "bond_order": 0.77, "charge": -0.88, "hydrogen_bonds_accepted": 0}, {"atoms": "Ge6–O10", "group": "OH", "length_ang": 1.787, "bond_order": 0.74, "charge": -0.87, "hydrogen_bonds_accepted": 1}]}], "barrier": {"at_25_C_kJ_per_mol": {"ωB97M-V": 31.5, "PBE0-D3(BJ)": 26.6, "r²SCAN-D4": 27.8, "LC-ωPBE-D3(BJ)": 31.4, "ωB97M-V in C-PCM": 30.4}, "range_over_the_methods_kJ_per_mol": 4.9, "that_range_as_percent_of_ωB97M-V's_barrier": 16, "by_ωB97M-V_it_runs": "from intermediate 1 to saddle 2", "its_parts_by_ωB97M-V_kJ_per_mol": {"energy_in_a_vacuum": 20.2, "the_continuum": 12.1, "zero_point_energy": -1.8, "thermal_enthalpy": -2.1, "minus_T_times_entropy": 3.0}, "the_same_rise_by_the_structures'_B3LYP-D4_kJ_per_mol": 25.9}, "rates": [{"celsius": 25, "barrier_by_ωB97M-V_kJ_per_mol": 31.5, "log10_of_the_rate_per_second_with_1_mol_per_L_of_etchant": {"ωB97M-V": 7.3, "PBE0-D3(BJ)": 8.1, "r²SCAN-D4": 7.9, "LC-ωPBE-D3(BJ)": 7.3, "ωB97M-V in C-PCM": 7.5}, "log10_of_the_dilute_rate_constant_from_the_separate_reactants_by_ωB97M-V_L_per_mol_s": "so high that the reactants' meeting would limit it"}, {"celsius": 80, "barrier_by_ωB97M-V_kJ_per_mol": 32.1, "log10_of_the_rate_per_second_with_1_mol_per_L_of_etchant": {"ωB97M-V": 8.1, "PBE0-D3(BJ)": 8.8, "r²SCAN-D4": 8.7, "LC-ωPBE-D3(BJ)": 8.1, "ωB97M-V in C-PCM": 8.3}}], "net_reaction": {"about": "That bond's reaction with the neutral reagent, between separate molecules in the continuum with no explicit water, each at 1 mol/L but for water, which is pure. Against eight measured equilibria, ωB97M-V's net reactions are 28 kJ/mol (109%) too favourable for the four in which HF replaces a borate's OH, and 6 (47%) off on average for the rest.", "smiles": "O + O[Si](O)(O)[O][Ge]([OH])([OH])[OH] >> O[Si](O)(O)O + [OH][Ge]([OH])([OH])[OH]", "free_energy_at_25_C_kJ_per_mol": {"ωB97M-V": -4.6, "PBE0-D3(BJ)": -4.3, "r²SCAN-D4": -5.4, "LC-ωPBE-D3(BJ)": -3.3, "CCSD(T)": -4.2, "ωB97M-V in C-PCM": 0.0}, "energy_without_thermal_terms_by_ωB97M-V_kJ_per_mol": 15.2}, "starts_in_the_search": 10554, "series": ["Ge(OH)₃ bound to a bridge or a halogen, in which what changes is the group that leaves", "M(OH)₃–OSi(OH)₃, in which what changes is the element M", "Ge(OH)₃–OSi(OH)₃ with each etchant"], "structures_ang": {"the separate cluster": ["O -1.145 -2.128 1.413", "Si -1.057 -1.070 0.176", "O -1.790 -1.889 -1.027", "O -1.764 0.378 0.505", "O 0.479 -0.674 -0.190", "Ge 1.446 0.813 -0.302", "O 2.186 0.956 -1.899", "O 0.400 2.188 0.100", "O 2.875 0.705 0.730", "H -0.761 -1.883 2.269", "H -1.854 -1.479 -1.903", "H -2.700 0.430 0.749", "H 1.532 1.091 -2.604", "H -0.502 1.864 0.307", "H 2.654 0.698 1.676"], "the reactants' complex": ["O -0.788 -2.807 -2.010", "Si -0.686 -1.300 -1.330", "O 0.809 -0.770 -1.363", "O -1.762 -0.362 -2.168", "O -1.289 -1.439 0.216", "Ge -0.972 -0.680 1.779", "O -0.847 1.085 1.602", "O -2.307 -1.070 2.878", "O 0.445 -1.389 2.563", "O 1.713 1.772 1.094", "O 2.350 -0.925 0.709", "O 1.100 1.814 -1.593", "O -1.586 2.120 -0.933", "H -1.658 -3.233 -2.015", "H 1.022 0.803 -1.588", "H -1.840 0.554 -1.806", "H 0.104 1.371 1.467", "H -3.165 -0.756 2.549", "H 1.233 -1.307 1.960", "H 2.114 0.875 1.090", "H 3.136 -1.461 0.534", "H 1.786 -0.929 -0.141", "H 1.594 1.959 0.134", "H 1.627 2.052 -2.370", "H -0.658 2.210 -1.249", "H -1.474 1.813 -0.007"], "saddle 1": ["O -0.667 -3.570 0.968", "Si -0.655 -1.964 0.594", "O -2.254 -1.589 0.675", "O 0.274 -1.067 1.563", "O -0.102 -1.766 -0.944", "Ge 0.679 -0.372 -1.787", "O -0.276 -0.562 -3.354", "O -0.036 1.269 -1.563", "O 2.264 -0.690 -2.591", "O 1.789 -0.105 -0.058", "O -2.378 1.094 0.047", "O 1.114 2.560 0.619", "O -0.670 1.323 2.265", "H 0.192 -4.001 1.083", "H -2.445 -0.652 0.422", "H 1.125 -0.538 0.806", "H 1.924 0.838 0.155", "H 0.382 1.784 -0.836", "H 2.968 -0.663 -1.923", "H 1.173 3.525 0.672", "H -1.669 1.172 -0.629", "H -1.919 1.331 0.882", "H 0.482 2.275 1.325", "H -0.143 -1.444 -3.730", "H -0.339 0.389 2.120", "H -0.811 1.424 3.218"], "intermediate 1": ["O 2.506 1.101 -1.041", "Si 0.905 1.295 -0.743", "O 0.790 2.337 0.522", "O 0.251 1.941 -2.106", "O 0.169 -0.105 -0.384", "Ge -1.424 -1.027 -0.874", "O -0.511 -2.595 -0.839", "O -2.197 -0.332 0.627", "O -3.033 -1.919 -1.243", "O 3.750 -0.041 1.115", "O 1.350 -1.166 1.843", "O -1.569 2.002 1.819", "O -1.466 -0.080 -2.439", "H 3.037 0.740 -0.287", "H -0.056 2.284 1.038", "H -0.462 1.355 -2.458", "H 0.429 -2.413 -0.685", "H -3.113 -0.642 0.703", "H -2.908 -2.584 -1.936", "H 2.948 -0.498 1.475", "H 3.999 0.603 1.795", "H 1.321 -2.132 1.772", "H -1.829 1.131 1.419", "H 0.857 -0.836 1.049", "H -1.441 1.818 2.762", "H -2.303 -0.237 -2.903"], "saddle 2": ["O 0.159 -2.973 0.156", "Si -0.236 -1.520 -0.503", "O -1.834 -1.156 -0.146", "O -0.108 -1.803 -2.119", "O 0.595 -0.276 0.042", "Ge -0.075 2.174 -0.162", "O -0.294 3.910 -0.593", "O 1.103 1.793 -1.461", "O -1.742 1.577 -0.319", "O 0.549 2.302 1.501", "O 1.460 -0.225 2.442", "O -0.258 0.527 -3.585", "O 0.534 -2.779 2.870", "H 0.262 -2.981 1.140", "H -2.531 -1.688 -0.558", "H -0.194 -1.006 -2.698", "H -0.984 4.335 -0.062", "H 1.377 0.879 -1.223", "H -1.839 0.603 -0.203", "H 0.835 1.451 1.899", "H 1.196 -0.323 1.460", "H 2.429 -0.198 2.455", "H -1.171 0.850 -3.624", "H 0.187 1.116 -2.935", "H -0.298 -2.737 3.365", "H 0.877 -1.851 2.862"], "the products' complex": ["O 1.410 2.258 0.558", "Si 1.714 1.373 -0.800", "O 2.579 0.056 -0.226", "O 2.727 2.285 -1.740", "O 0.428 0.949 -1.622", "Ge -2.055 0.662 1.048", "O -1.906 1.293 -0.590", "O -2.638 -1.008 1.137", "O -3.348 1.552 1.885", "O -0.527 0.866 1.950", "O 0.012 -1.545 -2.258", "O -0.720 -2.612 0.075", "O 1.057 -1.289 1.729", "H 0.705 1.883 1.136", "H 2.832 -0.610 -0.883", "H 3.581 2.537 -1.358", "H -0.971 1.163 -0.991", "H -1.987 -1.646 0.742", "H -3.257 2.514 1.787", "H 0.025 0.029 1.955", "H -0.695 -1.538 -2.919", "H 0.181 -0.571 -2.035", "H -0.826 -3.571 -0.008", "H -0.474 -2.273 -0.833", "H 0.478 -1.870 1.181", "H 1.676 -0.886 1.081"]}, "run_times": ["search by a learned potential (OrbMol-v2) plus a model of solvation (26 atoms): 904 s on 32 vCPUs (AMD EPYC).", "convergence of saddles, with the descents to their ends, by B3LYP-D4 in C-PCM water, in PySCF, 2 runs (26 atoms): 716 to 736 s each on 8 vCPUs (AMD EPYC).", "relaxation of the lowest candidates by B3LYP-D4 in C-PCM water, in PySCF, 4 runs (15 to 26 atoms): 271 to 528 s each on 8 vCPUs (AMD EPYC, Intel Xeon).", "vibrations by B3LYP-D4 in C-PCM water, in PySCF, 5 runs (26 atoms): 490 to 693 s each on 32 vCPUs (AMD EPYC, Intel Xeon).", "search by a learned potential (OrbMol-v2) plus a model of solvation, 2 runs (11 to 15 atoms): 124 to 298 s each on 16 vCPUs (AMD EPYC).", "vibrations by B3LYP-D4 in C-PCM water, in PySCF (15 atoms): 193 s on 16 vCPUs (AMD EPYC).", "relaxation of the lowest candidates by B3LYP-D4 in C-PCM water, in PySCF, 4 runs (3 to 11 atoms): 17 to 108 s each on 4 vCPUs (AMD EPYC, Intel Xeon).", "vibrations by B3LYP-D4 in C-PCM water, in PySCF, 4 runs (3 to 11 atoms): 7 to 126 s each on 4 vCPUs (AMD EPYC).", "search by a learned potential (OrbMol-v2) plus a model of solvation, 3 runs (3 to 9 atoms): 10 to 208 s each on 4 vCPUs (AMD EPYC, Intel Xeon).", "def2-TZVPD single points in PySCF, in four functionals in SMD water, and in ωB97M-V also in C-PCM and a vacuum, 5 runs (26 atoms): 516 to 664 s each on 8 vCPUs (AMD EPYC, Intel Xeon).", "def2-TZVPD single points in PySCF, in four functionals in SMD water, and in ωB97M-V also in C-PCM and a vacuum, 5 runs (3 to 15 atoms): 18 to 352 s each on 4 vCPUs (AMD EPYC, Intel Xeon)."]}